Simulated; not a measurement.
{"formula": "Na4EuSi2Po6", "space_group": "C2", "property": "relaxed structure and formation energy", "method": {"name": "r²SCAN+rVV10", "program": "our DFT code", "known_error": "On compounds with a large volume per atom in our tests, it missed measured formation enthalpies by 0.06 eV per atom and volumes by 1.7% on average."}, "notes": ["DFT took every step of the relaxation. No distortion of lower symmetry was looked for, except any that an order of spins or orbitals brings, so the crystal may be unstable against one.", "The values with spin–orbit coupling rest on a further run, with no atom moved and the spins started along c. All the others leave it out. In our tests on six compounds, our DFT code and VASP differed by 0.01 eV per atom on average in the coupling's effect on the formation energy.", "The hull is built from a list of measured and predicted phases of these elements, in the same method. Most of those were relaxed by a learned potential and then loosely by DFT, which in a few left the potential's cell as it was.", "Without spin–orbit coupling, which lowers free atoms of Tl, Pb, Bi and Po, the cohesive energy is too high.", "The density takes Po's mass number as 209.", "A label such as Na1 counts that element's sites, in the structure's order.", "Our list of phases has no other structure of this formula, so none was compared.", "Nearly all the compounds of Po from which the hull is built are copies of like elements' compounds, so a missing competing phase is likelier than usual.", "r²SCAN puts Eu's filled 4f levels too high, which narrows the gap of a compound of divalent Eu or closes it, and its volume can be 5% too small.", "Polonium has no stable isotope, so this crystal is radioactive.", "Its two gaps alone don't show whether spin–orbit coupling has inverted the bands.", "Without spin–orbit coupling, the gap in r²SCAN+rVV10 of a compound of Pb, Bi or Po can be far wider than the real one, as it is in PbTe and Bi₂Te₃.", "With spin–orbit coupling a gap in r²SCAN+rVV10 is usually too narrow, unless the bands are inverted, so it needn't be nearer the real one than the gap without.", "r²SCAN+rVV10 can choose the wrong magnetic order, or give one to a crystal that really has none."], "caution": "Some of these results are doubtful; see the notes after them.", "structure": {"cell": {"a": 7.786, "b": 13.497, "c": 8.578, "beta": 107.58}, "sites": [["Na", "2a", 0, 0, 0], ["Na", "2a", 0, 0.3306, 0], ["Na", "2a", 0, 0.6541, 0], ["Na", "2b", 0, 0.8278, 0.5], ["Eu", "2b", 0, 0.1637, 0.5], ["Si", "4c", 0.0472, 0.4948, 0.6444], ["Po", "4c", 0.2414, 0.4922, 0.2588], ["Po", "4c", 0.2459, 0.337, 0.7485], ["Po", "4c", 0.2363, 0.6565, 0.7446]], "relaxed_in": "r²SCAN+rVV10", "before_relaxation": {"source": "a guess, made by putting other elements into another crystal's structure, with its cell estimated from like compounds, by learned potentials and a fit to DFT's volumes", "space_group": "C2", "cell": {"a": 7.851, "b": 13.565, "c": 8.661, "beta": 107.62}, "sites": [["Na", "2a", 0, 0, 0], ["Na", "2a", 0, 0.3323, 0], ["Na", "2a", 0, 0.6668, 0], ["Na", "2b", 0, 0.8335, 0.5], ["Eu", "2b", 0, 0.1663, 0.5], ["Si", "4c", 0.0474, 0.4998, 0.6453], ["Po", "4c", 0.2312, 0.5001, 0.2597], ["Po", "4c", 0.2343, 0.344, 0.7424], ["Po", "4c", 0.2357, 0.6552, 0.7416]]}}, "values": {"formation_energy_eV_per_atom": -0.704, "energy_above_hull_meV_per_atom": 6, "cohesive_energy_eV_per_atom": 3.11, "band_gap_eV": 0.4, "gap_is_direct": false, "least_direct_gap_eV": 0.47, "density_g_per_cm3": 6.01, "volume_Å3_per_atom": 33.05, "magnetic_order": "ferromagnetic", "kind_of_order_is_decided_in_this_method": false, "net_moment_μB_per_formula_unit": 7.0, "formation_energy_with_spin_orbit_eV_per_atom": -0.624, "band_gap_with_spin_orbit_eV": 0.25, "dimensions_of_bonding": 3, "is_polar": true, "nearest_neighbours_Å": {"Si–Si": 2.36, "Si–Po": 2.62, "Na–Po": 3.26, "Eu–Po": 3.34}, "neighbours": {"Na1, Na2 and Na3": "6 Po at 3.26 to 3.48 Å", "Na4": "6 Po (2 at 3.28, 2 at 3.29 and 2 at 3.32 Å) [octahedron, angles 87 to 96°]", "Eu": "6 Po (2 at 3.34 and 4 at 3.35 Å) [octahedron, angles 88 to 94°]", "Si": "1 Si at 2.36 Å and 3 Po (1 at 2.62 and 2 at 2.63 Å)", "Po1, Po2 and Po3": "1 Si at 2.62 to 2.63 Å, 4 Na at 3.26 to 3.48 Å and 1 Eu at 3.34 to 3.35 Å"}, "shortest_distances_of_other_pairs_Å": {"Na–Si": 3.84}, "lowest_mixture_of_other_formulas": [{"formula": "NaPo3", "space_group": "Im-3m", "share_of_atoms": 0.369, "formation_energy_eV_per_atom": -0.4, "structure_is_by_analogy": true}, {"formula": "Na2Po", "space_group": "Fm-3m", "share_of_atoms": 0.323, "formation_energy_eV_per_atom": -0.943, "structure_is_by_analogy": true}, {"formula": "EuPo", "space_group": "Fm-3m", "share_of_atoms": 0.154, "formation_energy_eV_per_atom": -1.677}, {"formula": "Si", "share_of_atoms": 0.154}], "energy_above_that_mixture_meV_per_atom": 6}, "notes_on_the_results": {"notes": ["Another state ties with parallel spins, which are shown by convention.", "The formation energy is relative to bcc Na, distorted bcc Eu (antiferromagnetic in r²SCAN+rVV10), diamond Si and simple cubic Po.", "The relaxed crystal is itself among the listed phases, one built by analogy with a form of Na₄EuSi₂Te₆.", "The magnetic order is undecided, since the lowest states are too close to rank with confidence. The spins lie 7.8 Å or more apart and hardly couple, so they would be paramagnetic at all but the lowest temperatures.", "The band gap runs from the top of the valence bands at Γ in the majority spin to the bottom of the conduction bands at a point near k = (0.62, 0, −0.03) in the other. The least direct gap within one spin lies at a point near k = (0.61, 0, −0.02). Here k is in the reciprocal axes of the conventional cell."]}, "run_times": {"relaxation_and_ground_state": ["Our DFT code, r²SCAN+rVV10 single point (13 atoms, 3×3×3 k-mesh, spin-polarised): 2.5 min on 4 vCPUs (Intel Xeon).", "Our DFT code, r²SCAN+rVV10 single point, 12 runs (spin-polarised): from 39 s (13 atoms, 45 k-points, light settings) to 3.3 min (26 atoms, 30 k-points, light settings) on 16 vCPUs (Intel Xeon), summing to 19 min.", "Our DFT code, r²SCAN+rVV10 relaxation (13 atoms, 45 k-points, spin-polarised, 11 steps): 6.7 min on 16 vCPUs (Intel Xeon).", "Our DFT code, r²SCAN+rVV10 single point with band energies, 4 runs (13 atoms, spin-polarised): from 29 s (30 k-points, bands at 14 k-points) to 6.2 min (100 k-points, bands at 16 k-points) on 16 vCPUs, summing to 12 min.", "Our DFT code, r²SCAN+rVV10+SOC single point with band energies, 2 runs (13 atoms, 30 k-points): 5.0 min (bands at 14 k-points) and 41 min (with a search for the band edges over many further k-points) on 16 vCPUs (Intel Xeon).", "Together these used 23 vCPU-hours."]}}